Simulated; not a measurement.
{"step": "Mo(CH3C(CH2)(CH3)N)((CH3)3CN)* → Mo((CH3)3CN)* + CH3C(CH2)(CH3)N*", "face": "hexagonal MoSi₂(10-11)", "about": "Part of a network of reactions for the thermal atomic layer deposition of MoSi2 on itself. The slab was cut from the crystal at rev-vdW-DF2's lattice (a = 4.612, c = 6.600 Å), and is 6.8 Å thick, with its lowest 45% of atoms held and Si outermost. In rev-vdW-DF2 it had the lowest surface energy, by only 0.7%, of 24 endings of 6 low-index faces that aren't polar, each in its smallest cell, at chemical potentials midway between those of the film's equilibria with its two neighbouring solids. In rev-vdW-DF2's tests of this slab with Cl, CO and an adatom, a finer k-mesh than the energies' moved an energy of adsorption by up to 0.02 eV (1.5%), a wider cell (where the site was the same) by 0.02 eV (1.3%), and more held layers by 0.03 eV (2.0%), where the percentages are of those energies' mean size. The solid MoSi2 of a cycle's reactions is the usual form, against which this one's static energy is +0.028 eV an atom in rev-vdW-DF2. The film is taken to be this form of the crystal, though it may grow in another, or be amorphous.", "method": "Plane-wave PAW DFT in our DFT code. rev-vdW-DF2 made the structures and vibrations, from starts that learned potentials proposed, and r²SCAN+rVV10, optB88-vdW and RPBE are single points on those structures. optB88-vdW is close kin to rev-vdW-DF2, so their agreement shows little, and RPBE has no dispersion, so it binds large fragments too weakly. A star marks what is adsorbed. Each fragment is alone in its cell on a clean face, where a film that grows is crowded and rough. Energies are electronic, with no zero-point energy unless they say so. The slab is Mo30Si70, with its lowest 45 atoms held, in a cell of 1.78 nm² by 25 Å, with a dipole correction. Its k-mesh is 2×2 shifted for structures and 2×2 shifted for energies, which are extrapolated from a Gaussian smearing of 0.2 eV. Each energy had a search for lower electronic states. rev-vdW-DF2's also tested for a magnet, and the other methods have spin only where it found one. Wavenumbers are with the slab held still, so by the reduced mass the stretch of a bond to one of its atoms is too low, by up to about half where that atom is much the lighter. Reactants and products are each at their lowest found, and apart, from runs that aren't among those timed here. Atoms count as bonded within 1.22 times the sum of their covalent radii plus 0.1 Å, and hollows of different stacking aren't told apart.", "search": "The learned potential PET-MAD began 18 scans and 40 guesses with the bonds half made, and refined the lowest, which it also tried at 24 other places. Another learned potential climbed from 32 copies of the lowest tops. DFT tried 3 of the lowest paths, and a lower one may exist. Moves between sites and conformers are taken to be faster than the step. One calculator jumped between all these structures, which is the likely cause of any warning on its trajectory's energy.", "known_errors": ["Against 15 barriers of small molecules on Ru, Rh, Ir and NiAl, derived from measurements (three are those of functionals that match molecular beams, one of them RPBE), the mean absolute error was 0.41 eV (46% of the mean size) in rev-vdW-DF2, 0.50 (55%) in r²SCAN+rVV10, 0.35 (39%) in optB88-vdW and 0.16 (18%) in RPBE. On average rev-vdW-DF2 put the 7 from the gas 0.56 eV (77%) too low, the 5 splittings on the surface 0.29 eV (31%) too low and the 3 recombinations 0.28 eV (22%) too high. In rev-vdW-DF2, 29 differences between them of over 0.2 eV (0.87 on average) were 58% off, and 86% had the right sign. So rev-vdW-DF2 missed our pass mark (0.2 eV and 25%, with differences under 50% off and 85% right in sign). RPBE met it. Trends between faces are barely tested. No measured case had a halogen, a precursor or a large ligand, or was on Mo or a silicide.", "In all 26 whole reactions that were checked against tabulated enthalpies (of metal halides, carbonyls and RuO₄), all four methods put the way from the gaseous precursor to the film too far uphill, by a mean 1.6 to 1.9 eV a molecule (47% to 57% of the mean size). Their spread doesn't show this error, and how it's shared among the steps is unknown.", "A random 162 steps were searched again on PET-MAD alone, about three times as hard and from another seed. In rev-vdW-DF2 its top was over 0.1 eV lower (about 14% of a typical barrier) in 24, and that much higher in 11. Only 10 of the lower ones were converged saddles that lead to the products, and those were at most 0.5 eV lower.", "As a test of the program alone, VASP made r²SCAN+rVV10 single points on the same structures for 1099 steps of smaller fragments without spin. Its barriers differed from our DFT code's by a mean 0.004 eV (0.6% of their mean size), and by at most 0.03."], "outcome": "The top is a saddle that was converged on DFT's forces, with a negative curvature along its mode. DFT relaxations from its two sides gave the structures before and after it. Those could stop at 0.05 eV/Å, so either may be a shelf and no true minimum.", "top_above_the_reactants_eV": {"rev-vdW-DF2": 1.37, "r²SCAN+rVV10": 1.53, "optB88-vdW": 1.31, "RPBE": 1.58, "range": "0.27 eV, 19% of their mean size (0.22 eV without RPBE)"}, "reaction_energy_eV": {"rev-vdW-DF2": 0.28, "r²SCAN+rVV10": 0.3, "optB88-vdW": 0.29, "RPBE": 0.39, "range": "0.11 eV, 35% of their mean size (0.02 eV without RPBE)", "signs": "agree"}, "rates": {"about": "By transition-state theory, at kT/h over the highest in free energy of the top and the two sides, with no tunnelling, diffusion or count of equivalent paths. Where two fragments meet, a constant is per site, and is to be multiplied by both coverages. The adsorbate's atoms vibrate harmonically on a rigid slab, with imaginary modes and those under 50 cm⁻¹ raised to that, which understates the entropy of what is loosely bound.", "°C": [200, 300, 400], "forward": {"rev-vdW-DF2_zero_point_change_to_the_top_eV": -0.05, "rev-vdW-DF2_prefactor_over_the_top_at_300_°C_per_s": "3.0e+12", "log10_rate_constant_per_s": {"rev-vdW-DF2": [-1.7, 0.8, 2.6], "r²SCAN+rVV10": [-3.4, -0.6, 1.4], "optB88-vdW": [-1.0, 1.4, 3.1], "RPBE": [-3.9, -1.0, 1.0], "range": [2.9, 2.4, 2.1], "range_without_RPBE": [2.4, 2.0, 1.7]}}, "backward": {"rev-vdW-DF2_zero_point_change_to_the_top_eV": -0.02, "rev-vdW-DF2_prefactor_over_the_top_at_300_°C_per_s": "4.7e+12", "log10_rate_constant_per_s": {"rev-vdW-DF2": [1.2, 3.3, 4.7], "r²SCAN+rVV10": [-0.4, 1.9, 3.6], "optB88-vdW": [2.0, 3.9, 5.2], "RPBE": [0.1, 2.3, 3.9], "range": [2.4, 2.0, 1.6], "range_without_RPBE": [2.4, 2.0, 1.6]}}}, "in_rev-vdW-DF2": {"apart": {"Mo(CH3C(CH2)(CH3)N)((CH3)3CN)*": "Mo to 2 Mo and 3 Si; C to 1 Si; N to 1 Mo and 1 Si; N to 1 Si", "Mo((CH3)3CN)*": "Mo to 2 Mo and 4 Si; N to 2 Si", "CH3C(CH2)(CH3)N*": "C to 1 Si; N to 1 Mo and 1 Si"}, "along_the_path": {"before": {"eV_against_the_top_on_the_structures_mesh": -1.23, "parting_Mo1–N14_Å": 1.99, "bonded": "Mo to 2 Mo and 3 Si; C to 1 Si; N to 1 Si; N to 1 Mo and 1 Si"}, "top": {"eV_against_the_top_on_the_structures_mesh": 0.0, "parting_Mo1–N14_Å": 3.4, "bonded": "Mo to 2 Mo and 3 Si; C to 1 Si; N to 2 Si; N to 1 Mo and 1 Si"}, "after": {"eV_against_the_top_on_the_structures_mesh": -0.36, "parting_Mo1–N14_Å": 3.95, "bonded": "Mo to 2 Mo and 3 Si; C to 1 Si (×2); N to 1 Mo and 2 Si; N to 1 Mo and 1 Si"}}, "at_the_top": {"bonds_to_the_slab_Å": {"Mo1–Si(s)": [2.38, 2.66, 3.06], "Mo1–Mo(s)": [2.39, 2.74], "C2–Si(s)": [1.92], "N14–Si(s)": [1.77, 1.8], "N28–Si(s)": [1.81], "N28–Mo(s)": [2.35]}, "own_bonds_Å": {"C2–C5": 1.56, "C5–C6": 1.53, "C5–C10": 1.53, "C5–N14": 1.5, "C15–C19": 1.54, "C19–C20": 1.54, "C19–C24": 1.53, "Mo1–N28": 2.14, "C19–N28": 1.53}, "bader_charge_e": -2.68, "bader_charges_e": {"Mo1": 0.5, "C2": -0.63, "C5": 0.33, "C6": 0.02, "C10": 0.03, "N14": -1.76, "C15": 0.01, "C19": 0.31, "C20": -0.04, "C24": 0.0, "N28": -1.49}, "work_function_eV": {"clean": 5.08, "with_it": 4.03}, "d_band_centre_of_the_bonded_atoms_when_clean_eV": -0.18, "largest_move_of_a_slab_atom_Å": 0.44, "wavenumbers_cm-1": "56 71 88 93 103 111 141 150 164 179 221 231 244 246 249 263 282 297 332 347 363 386 394 419 472 473 493 552 644 663 679 738 810 831 886 893 894 908 913 951 957 993 999 1002 1050 1119 1139 1179 1197 1198 1213 1328 1340 1343 1360 1367 1383 1408 1415 1420 1424 1426 1436 1441 1444 1449 1452 2818 2917 2930 2932 2934 2936 2976 2986 2996 2999 3000 3001 3008 3010 3018 3020 3033", "structure_Å": "Mo1 0.00 0.00 0.53; C2 5.28 -0.18 1.88; H3 5.39 0.78 2.41; H4 6.16 -0.81 2.09; C5 3.91 -0.88 2.14; C6 4.08 -2.35 2.52; H7 4.52 -2.43 3.52; H8 3.11 -2.88 2.52; H9 4.74 -2.86 1.80; C10 3.07 -0.12 3.16; H11 3.57 -0.12 4.14; H12 2.08 -0.59 3.29; H13 2.93 0.93 2.84; N14 3.31 -0.72 0.77; C15 0.00 -2.91 3.08; H16 0.00 -3.96 2.75; H17 1.00 -2.50 2.91; H18 -0.21 -2.90 4.16; C19 -1.07 -2.10 2.32; C20 -1.10 -0.67 2.90; H21 -0.10 -0.19 2.93; H22 -1.43 -0.69 3.95; H23 -1.82 -0.03 2.36; C24 -2.44 -2.74 2.55; H25 -2.64 -2.79 3.63; H26 -2.48 -3.76 2.14; H27 -3.24 -2.15 2.08; N28 -0.65 -2.01 0.86; Mo(s) 0.84 0.45 -1.67; Mo(s) -1.80 -1.32 -1.07; Si(s) 2.42 -1.57 -0.49; Si(s) -1.76 1.27 -0.45; Si(s) 0.79 2.51 0.16; Si(s) 4.80 -0.04 0.02; Si(s) 0.02 -3.49 0.08"}}, "notes": ["Whatever has over nine atoms other than H is in a wider cell than the rest. Each energy is taken against its own cell's clean slab."], "doubts": ["Some of these results are doubtful; see the notes after them."], "notes_on_the_results": {"doubts": ["On a rigid slab the saddle has no imaginary mode, so its lowest one is left out of the rates."]}, "run_times": ["a search for a fragment's poses with the learned potential PET-MAD (128 atoms): 1,277 s on 16 vCPUs (AMD EPYC).", "a search for a step's saddles with the learned potential PET-MAD (128 atoms): 3,210 s on 16 vCPUs (Intel Xeon).", "rev-vdW-DF2 search for a saddle and its ends in our DFT code, with the learned potential PET-MAD choosing the steps (128 atoms): 3,543 s on 16 vCPUs (Intel Xeon).", "rev-vdW-DF2 relaxation of a slab in our DFT code (100 atoms): 159 s on 16 vCPUs (Intel Xeon).", "rev-vdW-DF2 single point on a slab in our DFT code, with a search for lower electronic states, 3 runs (100 to 128 atoms): 22 to 487 s each on 16 vCPUs (AMD EPYC, Intel Xeon).", "r²SCAN+rVV10 single point on a slab in our DFT code, with a search for lower electronic states, 2 runs (100 to 128 atoms): 117 to 131 s each on 16 vCPUs (AMD EPYC).", "optB88-vdW single point on a slab in our DFT code, with a search for lower electronic states, 2 runs (100 to 128 atoms): 34 to 77 s each on 16 vCPUs (AMD EPYC, Intel Xeon).", "RPBE single point on a slab in our DFT code, with a search for lower electronic states, 2 runs (100 to 128 atoms): 27 to 42 s each on 16 vCPUs (AMD EPYC, Intel Xeon).", "searches for saddles and their ends with a learned potential, and not DFT (128 atoms): 36 s on one shared H100.", "rev-vdW-DF2 force constants of an adsorbate by finite differences in our DFT code, 5 runs (128 atoms): 871 to 2,239 s each on 16 vCPUs (AMD EPYC, Intel Xeon)."]}